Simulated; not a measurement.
{"formula": "BaLaAgS3", "space_group": "C2/m", "property": "Bader charges", "method": {"name": "r²SCAN+rVV10, with Bader's analysis of the density", "program": "our DFT code", "known_error": "In our tests on over 100 crystals, our DFT code's and VASP's mean charges of an element differed by 0.01 e in the median, and by about 0.3 e at most, in perchlorates, where our DFT code's match a calculation with all the electrons."}, "notes": ["Sites are numbered by element in the order of the structure's list, and are given only where an element's atoms differ by 0.05 e or more.", "A Bader charge is not an oxidation state: in a salt it's usually smaller, and in an alloy it also counts how the atoms share the space.", "Our own script averages the atoms' charges, and gives any maximum of the density on a bond between two like atoms of a non-metal or metalloid to those atoms.", "The remaining notes are on the crystal's structure and ground state.", "r²SCAN+rVV10 puts Cu's and Ag's filled d levels too high, so such a compound's gap is typically 0.6 to 1.1 eV too narrow, and can close."], "caution": "The crystal's structure or ground state is in some doubt; see the notes after the results.", "structure": {"cell": {"a": 18.021, "b": 4.197, "c": 8.59, "beta": 103.97}, "sites": [["Ag", "4i", 0.0199, 0, 0.7086], ["Ba", "4i", 0.3678, 0, 0.9305], ["La", "4i", 0.3367, 0, 0.4135], ["S", "2a", 0, 0, 0], ["S", "2d", 0, 0.5, 0.5], ["S", "4i", 0.1717, 0, 0.3603], ["S", "4i", 0.1756, 0, 0.8189]], "relaxed_in": "r²SCAN+rVV10", "starting_structure": "a calculated one from the Open Quantum Materials Database"}, "values": {"mean_charges_e": {"Ag": 0.36, "Ba": 1.48, "La": 1.9, "S": -1.25}, "charges_of_unlike_sites_e": {"S1": -1.2, "S2": -1.08, "S3": -1.33, "S4": -1.28}, "mean_basin_volumes_Å3": {"Ag": 22.1, "Ba": 26.4, "La": 20.7, "S": 29.5}}, "ground_state": {"method": "r²SCAN+rVV10", "program": "our DFT code", "energy_above_hull_meV_per_atom": 37, "magnetic_order": "none"}, "notes_on_the_results": {"notes": ["The remaining notes are on the crystal's structure and ground state.", "The crystal lies 37 meV per atom above another structure of this formula, one from OQMD in space group Pnma."]}, "run_times": {"this_property": ["Our DFT code, r²SCAN+rVV10 single point with Bader charges (12 atoms, 135 k-points): 12 s on 16 vCPUs (AMD EPYC)."]}}